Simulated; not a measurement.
{"formula": "CaCu3O(PO4)3", "space_group": "P2_1/m", "property": "orbital make-up of the electronic states", "method": {"name": "r²SCAN, with Löwdin's projections of the states", "program": "our DFT code", "known_error": "In our tests on 61 crystals, our DFT code and VASP agreed within 0.05 eV on a centre and 1 point on a share nine times in ten, but another choice of orbitals often changes a share by 10 to 60% of itself, and typically moves a centre by 0.1 eV, or by 0.3 for an early metal's d and 0.7 for a metal's p."}, "notes": ["Our DFT code projects the states on free atoms' orbitals, made orthogonal by Löwdin's method, and our own script averages over energy, so counts and shares are approximate.", "A shell's centre is the mean energy of the middle 80% of its filled states, over all its element's atoms, and its marks are the means around their 10% and 90% points. Its count includes its share of the bonds, so a formally empty shell has one too.", "What a shell has below the lowest energy that is counted, as in the 2s bands of N, O and F, is left out, so its count can be short.", "Energies are from the valence-band top, and states are counted down to −12 eV. A shell may have gaps between its marks, so its centre is a mean and needn't be a level. Weight in a distant band can pull a mark far out, and the centre too.", "The shares of the highest filled and the lowest empty state are means over any states that are degenerate with them. Those within 0.3 eV can differ, since a flatter band nearby can outweigh that state.", "The rest of the states lies in shells that aren't named, such as most elements' outer s, or in no orbital, as between the atoms. Most metals' empty p shells aren't projected on, so their neighbours' counts and shares take in part of that weight.", "The empty d shell of Ca is projected on for the shares, and not for the counts.", "The d shell of Ca is wide enough to take in part of the neighbours' states, so its weight in the filled states can be too high.", "The remaining notes are on the crystal's structure and ground state.", "r²SCAN can choose the wrong magnetic order, or give one to a crystal that really has none."], "caution": "The crystal's structure or ground state is in some doubt; see the notes after the results.", "structure": {"cell": {"a": 7.391, "b": 6.222, "c": 10.077, "beta": 100.01}, "sites": [["Ca", "2e", 0.3314, 0.25, 0.7991], ["Cu", "2a", 0, 0, 0], ["Cu", "2e", 0.3579, 0.25, 0.2005], ["Cu", "2e", 0.7789, 0.25, 0.4384], ["P", "2e", 0.2074, 0.25, 0.4812], ["P", "2e", 0.6859, 0.25, 0.1122], ["P", "2e", 0.7457, 0.25, 0.7632], ["O", "2e", 0.0194, 0.25, 0.3881], ["O", "2e", 0.1138, 0.25, 0.1084], ["O", "2e", 0.3519, 0.25, 0.3907], ["O", "2e", 0.4878, 0.25, 0.0339], ["O", "2e", 0.6431, 0.25, 0.258], ["O", "2e", 0.8123, 0.25, 0.6301], ["O", "2e", 0.9254, 0.25, 0.8743], ["O", "4f", 0.2098, 0.5437, 0.9087], ["O", "4f", 0.2368, 0.0602, 0.5819], ["O", "4f", 0.378, 0.5615, 0.2107]], "relaxed_in": "r²SCAN", "starting_structure": "a calculated one from the Materials Project"}, "values": {"filled_shells": {"Cu 3d": {"electrons_per_atom": 8.9, "centre_eV": -3.51, "lower_mark_eV": -5.9, "upper_mark_eV": -1.5}, "P 3p": {"electrons_per_atom": 1.0, "centre_eV": -5.49, "lower_mark_eV": -7.0, "upper_mark_eV": -2.6}, "O 2p": {"electrons_per_atom": 5.0, "centre_eV": -3.33, "lower_mark_eV": -7.0, "upper_mark_eV": -0.8}}, "shares_within_0.3_eV_of_the_valence_band_top_percent": {"O 2p": 77, "Cu 3d": 20, "the rest": 3}, "shares_within_0.3_eV_of_the_conduction_band_bottom_percent": {"O 2p": 52, "Cu 3d": 43, "P 3p": 1, "the rest": 4}, "shares_of_the_highest_filled_state_percent": {"O 2p": 76, "Cu 3d": 21, "the rest": 3}, "shares_of_the_lowest_empty_state_percent": {"O 2p": 50, "Cu 3d": 45, "P 3p": 1, "the rest": 4}}, "ground_state": {"method": "r²SCAN", "program": "our DFT code", "energy_above_hull_meV_per_atom": 91, "magnetic_order": "antiferromagnetic"}, "notes_on_the_results": {"notes": ["The remaining notes are on the crystal's structure and ground state.", "A non-collinear magnetic order, of which none was calculated, is likely to be lower.", "In its magnetic order, a distortion shifts atoms by up to 0.05 Å, which is averaged out in the structure that is given.", "Without a U, the gap in r²SCAN of a compound with moments on an open d shell can be several times too narrow."]}, "run_times": {"this_property": ["Our DFT code, r²SCAN single point with density of states, 2 runs (80 atoms, 36 k-points, 240-point k-mesh for the density of states, spin-polarised): 27 to 28 min each on 16 vCPUs (AMD EPYC).", "Of these, the runs added for the analysis of the shells (methods run: r²SCAN) used 7.2 vCPU-hours.", "Of these, the runs added for the analysis of the band edges (methods run: r²SCAN) used 7.6 vCPU-hours.", "A calculation may also rest on runs that weren't added for it."]}}